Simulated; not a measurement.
{"fragment": "Al(CH3)ClI", "formula": "AlCH3ClI", "face": "η₂-CuAl(001)", "about": "Part of a network of reactions for the thermal atomic layer deposition of CuAl on itself. The slab was cut from the crystal at rev-vdW-DF2's lattice (a = 12.064, b = 4.085, c = 6.914 Å), and is 11.3 Å thick, with its lowest 70% of atoms held and Al and Cu outermost. That cell is monoclinic, with β = 124.9°. In rev-vdW-DF2 it had the lowest surface energy of 43 endings of 6 low-index faces that aren't polar, each in its smallest cell, at chemical potentials midway between those of the film's equilibria with its two neighbouring solids. In rev-vdW-DF2's tests of this slab with Cl, CO and an adatom, a finer k-mesh than the energies' moved an energy of adsorption by up to 0.02 eV (1.6%), a wider cell (where the site was the same) by 0.01 eV (1.1%), and more held layers by 0.05 eV (3.6%), where the percentages are of those energies' mean size. The film is taken to be this form of the crystal, though it may grow in another, or be amorphous.", "method": "Plane-wave PAW DFT. rev-vdW-DF2 made the structures and vibrations, from starts that learned potentials proposed, and r²SCAN+rVV10, optB88-vdW and RPBE are single points on those structures. optB88-vdW is close kin to rev-vdW-DF2, so their agreement shows little, and RPBE has no dispersion, so it binds large fragments too weakly. A star marks what is adsorbed. Each fragment is alone in its cell on a clean face, where a film that grows is crowded and rough. Energies are electronic, with no zero-point energy unless they say so. The slab is Al60Cu55, with its lowest 80 atoms held, in a cell of 1.23 nm² by 30 Å, with a dipole correction. Its k-mesh is 2×2 shifted for structures and 3×3 shifted for energies, which are extrapolated from a Gaussian smearing of 0.2 eV. Each energy had a search for lower electronic states. rev-vdW-DF2's also tested for a magnet, and the other methods have spin only where it found one. Free molecules and solids were relaxed in rev-vdW-DF2 too, in cells and meshes of their own, and each method has one cutoff for them and the slab. Atoms count as bonded within 1.22 times the sum of their covalent radii plus 0.1 Å, and hollows of different stacking aren't told apart. Wavenumbers are with the slab held still, so by the reduced mass the stretch of a bond to one of its atoms is too low, by up to about half where that atom is much the lighter.", "search": "The learned potential PET-MAD relaxed 112 starts, which were made by docking it at random sites. It then tried 64 changes to the lowest. Another learned potential relaxed 144 more starts. DFT relaxed 5 of the proposed structures.", "known_errors": ["Against 9 binding energies of H, O and small molecules on Ru, Rh and Ir, derived from measurements, the mean absolute error was 0.33 eV (29% of the mean size) in rev-vdW-DF2, 0.49 (43%) in r²SCAN+rVV10, 0.33 (29%) in optB88-vdW and 0.29 (25%) in RPBE. In rev-vdW-DF2, all of them were too strong. RPBE's error is mostly that of NH₃ and two alkanes, which it binds too weakly or not at all. In rev-vdW-DF2, 7 differences between them of over 0.2 eV (0.61 on average) were 25% off, and 100% had the right sign. So rev-vdW-DF2 missed our pass mark (0.2 eV and 25%, with differences under 50% off and 85% right in sign). Trends between faces are barely tested. No measured case had a halogen, a precursor or a large ligand, or was on Mo or a compound.", "In all 26 whole reactions that were checked against tabulated enthalpies (of metal halides, carbonyls and RuO₄), all four methods put the way from the gaseous precursor to the film too far uphill, by a mean 1.6 to 1.9 eV a molecule (47% to 57% of the mean size). Their spread doesn't show this error, and how it's shared among the steps is unknown.", "A random 75 early fragments were searched again, about three times as hard and from another seed. In rev-vdW-DF2 that found a state over 0.1 eV lower (3% of a mean formation energy) in 6 of them, by at most 0.8 eV. The larger ones among them had had about 50 to 65 starts on PET-MAD, where later ones have 112."], "first_starts_that_became_something_else_on_PET-MAD": {"Al(CH3)Cl* + I*": 4}, "adsorption_energy_eV": {"reaction": "Al(CH3)ClI(g) → Al(CH3)ClI*", "rev-vdW-DF2": -2.14, "r²SCAN+rVV10": -2.31, "optB88-vdW": -2.21, "RPBE": -1.27, "range": "1.04 eV, 52% of their mean size (0.17 eV without RPBE)", "signs": "agree"}, "formation_energy_eV": {"reaction": "Al(solid) + CH4(g) + HCl(g) + HI(g) → Al(CH3)ClI* + 1.5 H2(g)", "rev-vdW-DF2": -3.55, "r²SCAN+rVV10": -3.73, "optB88-vdW": -3.85, "RPBE": -2.59, "range": "1.26 eV, 37% of their mean size (0.30 eV without RPBE)", "signs": "agree"}, "desorption": {"about": "Whole, by detailed balance with an ideal gas, assuming that every collision sticks with no barrier, on 15 sites a nm². It may react sooner. The adsorbate's atoms vibrate harmonically on a rigid slab, with imaginary modes and those under 50 cm⁻¹ raised to that, which understates the entropy of what is loosely bound.", "°C": [200, 300, 400], "rev-vdW-DF2_zero_point_change_on_adsorbing_eV": 0.01, "free_energy_of_adsorption_at_10_Pa_eV": {"rev-vdW-DF2": [-0.76, -0.48, -0.21], "r²SCAN+rVV10": [-0.92, -0.64, -0.37], "optB88-vdW": [-0.83, -0.55, -0.28], "RPBE": [0.12, 0.39, 0.67]}, "log10_rate_constant_per_s": {"rev-vdW-DF2": [-4.3, -0.5, 2.1], "r²SCAN+rVV10": [-6.0, -1.9, 0.9], "optB88-vdW": [-5.0, -1.1, 1.6], "RPBE": [5.0, 7.2, 8.7], "range": [11.0, 9.1, 7.8], "range_without_RPBE": [1.7, 1.4, 1.2]}}, "in_rev-vdW-DF2": {"bonded": "Al to 2 Al and 1 Cu; Cl to 1 Al; I to 1 Al", "bonds_to_the_slab_Å": {"Al1–Cu(s)": [2.38], "Al1–Al(s)": [3.04, 3.17], "Cl6–Al(s)": [2.35], "I7–Al(s)": [2.76]}, "own_bonds_Å": {"Al1–C2": 1.96, "C2–H3": 1.1, "C2–H4": 1.1, "C2–H5": 1.1, "Al1–Cl6": 2.36, "Al1–I7": 2.76}, "bader_charge_e": -0.35, "bader_charges_e": {"Al1": 1.97, "C2": -0.71, "H3": 0.0, "H4": 0.01, "H5": -0.0, "Cl6": -0.88, "I7": -0.75}, "work_function_eV": {"clean": 4.09, "with_it": 4.29}, "d_band_centre_of_the_bonded_atoms_when_clean_eV": -3.45, "largest_move_of_a_slab_atom_Å": 0.19, "wavenumbers_cm-1": "27 40 61 83 96 106 118 128 180 190 242 294 622 650 654 1170 1396 1397 2931 3006 3016", "poses_and_their_eV_above_it_on_the_structures_mesh": [["Al to 2 Al and 1 Cu; Cl to 1 Al; I to 1 Al", 0.0], ["Al to 1 Al and 1 Cu; Cl to 1 Al; I to 1 Al", 0.03], ["Al to 1 Al; Cl to 1 Al; I to 1 Al", 0.04], ["Al to 1 Al and 1 Cu; C to 1 Al; I to 1 Al", 0.44], ["Al to 2 Al and 1 Cu; C to 1 Al; Cl to 1 Al", 0.47]], "structure_Å": "Al1 0.00 0.00 2.29; C2 -0.73 -0.93 3.86; H3 -0.32 -1.95 3.94; H4 -0.50 -0.39 4.79; H5 -1.83 -1.01 3.77; Cl6 -0.74 2.24 2.43; I7 2.67 0.48 2.81; Cu(s) -0.15 -0.47 -0.03; Al(s) 2.34 -0.25 0.17; Al(s) -1.15 1.82 0.16"}, "run_times": ["a search for a fragment's poses with the learned potential PET-MAD (122 atoms): 525 s on 16 vCPUs (AMD EPYC).", "relaxations with a learned potential, and not DFT (122 atoms): 28 s on one shared H100.", "rev-vdW-DF2 relaxation of a slab, 6 runs (115 to 122 atoms): 109 to 373 s each on 16 vCPUs (AMD EPYC, Intel Xeon).", "rev-vdW-DF2 single point on a slab, with a search for lower electronic states, 4 runs (115 to 122 atoms): 36 to 626 s each on 16 vCPUs (AMD EPYC).", "r²SCAN+rVV10 single point on a slab, with a search for lower electronic states, 2 runs (115 to 122 atoms): 228 to 374 s each on 16 vCPUs (AMD EPYC, Intel Xeon).", "optB88-vdW single point on a slab, with a search for lower electronic states, 2 runs (115 to 122 atoms): 135 to 158 s each on 16 vCPUs (Intel Xeon).", "RPBE single point on a slab, with a search for lower electronic states, 2 runs (115 to 122 atoms): 61 to 85 s each on 16 vCPUs (AMD EPYC, Intel Xeon).", "rev-vdW-DF2 force constants of an adsorbate by finite differences in the DFT code, 2 runs (122 atoms): 745 to 867 s each on 16 vCPUs (AMD EPYC, Intel Xeon)."]}